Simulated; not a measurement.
{"formula": "Sc3NiIr2Al3", "space_group": "P-62m", "property": "Bader charges", "method": {"name": "r²SCAN, with Bader's analysis of the density", "program": "our DFT code", "known_error": "In our tests on over 100 crystals, our DFT code's and VASP's mean charges of an element differed by 0.01 e in the median, and by about 0.3 e at most, in perchlorates, where our DFT code's match a calculation with all the electrons."}, "notes": ["A Bader charge is not an oxidation state: in a salt it's usually smaller, and in an alloy it also counts how the atoms share the space.", "Our own script averages the atoms' charges, and gives any maximum of the density on a bond between two like atoms of a non-metal or metalloid to those atoms.", "Electrons between the atoms, as in an electride, count as an atom's unless the density has a maximum there.", "The values leave out spin–orbit coupling."], "values": {"mean_charges_e": {"Sc": 1.6, "Ni": -3.16, "Ir": -2.96, "Al": 1.43}, "mean_basin_volumes_Å3": {"Sc": 10.5, "Ni": 26.8, "Ir": 31.2, "Al": 9.2}}, "structure": {"cell": {"a": 6.773, "c": 3.735}, "sites": [["Sc", "3f", 0.4078, 0, 0], ["Ni", "1a", 0, 0, 0], ["Ir", "2d", "1/3", "2/3", 0.5], ["Al", "3g", 0.7588, 0, 0.5]], "relaxed_in": "r²SCAN", "starting_structure": "a calculated one from the Open Quantum Materials Database"}, "ground_state": {"method": "r²SCAN", "program": "our DFT code", "energy_above_hull_meV_per_atom": 64, "magnetic_order": "none"}, "run_times": {"this_property": ["Our DFT code, r²SCAN single point with Bader charges (9 atoms, 896 k-points): 42 s on 4 vCPUs (Intel Xeon)."]}}